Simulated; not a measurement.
{"formula": "K2Ce(PO4)2", "space_group": "P2_1/c", "property": "Bader charges", "method": {"name": "r²SCAN, with Bader's analysis of the density", "program": "our DFT code", "known_error": "In our tests on over 100 crystals, our DFT code's and VASP's mean charges of an element differed by 0.01 e in the median, and by about 0.3 e at most, in perchlorates, where our DFT code's match a calculation with all the electrons."}, "notes": ["A Bader charge is not an oxidation state: in a salt it's usually smaller, and in an alloy it also counts how the atoms share the space.", "Our own script averages the atoms' charges, and gives any maximum of the density on a bond between two like atoms of a non-metal or metalloid to those atoms.", "The remaining notes are on the crystal's structure and ground state.", "The gap in r²SCAN is typically 20 to 30% too narrow, by our tests."], "caution": "The crystal's structure or ground state is in some doubt; see the notes after the results.", "values": {"mean_charges_e": {"K": 0.88, "Ce": 2.52, "P": 3.86, "O": -1.5}, "mean_basin_volumes_Å3": {"K": 18.3, "Ce": 15.2, "P": 2.8, "O": 15.0}}, "structure": {"cell": {"a": 7.631, "b": 10.898, "c": 9.583, "beta": 117.09}, "sites": [["K", "4e", 0.1477, 0.1278, 0.0454], ["K", "4e", 0.3339, 0.1158, 0.4558], ["Ce", "4e", 0.2562, 0.6394, 0.2806], ["P", "4e", 0.0655, 0.6383, 0.8539], ["P", "4e", 0.4642, 0.6304, 0.6375], ["O", "4e", 0.0282, 0.0203, 0.7371], ["O", "4e", 0.0347, 0.2467, 0.2457], ["O", "4e", 0.0547, 0.6426, 0.0106], ["O", "4e", 0.2446, 0.6056, 0.5284], ["O", "4e", 0.2797, 0.6486, 0.8808], ["O", "4e", 0.4381, 0.0217, 0.7498], ["O", "4e", 0.4478, 0.1434, 0.9786], ["O", "4e", 0.4934, 0.7494, 0.7319]], "relaxed_in": "r²SCAN", "starting_structure": "a calculated one from the Materials Project"}, "ground_state": {"method": "r²SCAN", "program": "our DFT code", "energy_above_hull_meV_per_atom": 0, "magnetic_order": "none"}, "notes_on_the_results": {"notes": ["The remaining notes are on the crystal's structure and ground state.", "Learned potentials relaxed some other structures of this formula and put them higher, and DFT didn't calculate them, so one may still be lower."]}, "run_times": {"this_property": ["Our DFT code, r²SCAN single point with Bader charges (52 atoms, 60 k-points): 51 s on 16 vCPUs (AMD EPYC)."]}}